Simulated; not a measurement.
{"formula": "Ba3Zn4Si2", "space_group": "C2/m", "property": "surface energy and work function", "of": {"face": "(2 0 -1)", "termination": "Zn, with Ba at 0.21 Å beneath it as cut"}, "method": {"name": "r²SCAN on a slab", "program": "dft", "known_error": "In our r²SCAN tests on four faces of Fe and Ni, work functions were 0.25 to 1.0 eV too low, and Fe's mean surface energy matched measurement; other magnets' are untested."}, "notes": ["The slab was started in the crystal's magnetic order, and no other was tried at the face.", "The surface stress is rough: in our test on one face of a metal, it went from 0.8 to 1.9 N/m with the mesh and the thickness.", "The cut breaks 17.5 Ba–Zn (3.50 to 3.71 Å), 6.6 Zn–Zn (2.62 to 2.75 Å) and 4.4 Ba–Si (3.53 Å) bonds per nm², for the two new faces together.", "The slab is bare and stoichiometric. A learned potential (PET-OMat) chose its cut and starting positions, from which r²SCAN relaxed it. A reconstruction may have been missed, and no other thickness was tried."], "caution": "The crystal's structure or ground state is in some doubt; see the notes after the results.", "structure": {"cell": {"a": 12.464, "b": 4.342, "c": 9.163, "beta": 96}, "sites": [["Ba", "2a", 0, 0, 0], ["Ba", "4i", 0.3377, 0, 0.3395], ["Zn", "4i", 0.0595, 0, 0.3818], ["Zn", "4i", 0.2791, 0, 0.9341], ["Si", "4i", 0.3867, 0, 0.7201]], "relaxed_in": "r²SCAN", "starting_structure": "a calculated one from the Alexandria database", "slab": {"atoms": 18, "thickness_A": 10.8, "surface_cell": {"a": 4.34, "b": 10.75, "gamma": 78.3}}}, "values": {"surface_energy_J_per_m2": 0.76, "work_function_eV": 3.14, "tensile_surface_stress_averaged_over_directions_N_per_m": 0.2, "outer_atoms_move_out_from_slab_middle_A": {"Zn": 0.02}}, "ground_state": {"method": "r²SCAN", "program": "dft", "energy_above_hull_meV_per_atom": 30, "magnetic_order": "ferromagnetic", "kind_of_order_is_decided_in_this_method": false}, "notes_on_the_results": {"notes": ["Another cut of this face gives 0.69 J/m², as the mean of its two sides.", "Another cut of this face gives 0.73 J/m², as the mean of its two sides.", "The remaining notes are on the crystal's structure and ground state.", "The magnetic order is undecided, since the lowest states are too close to rank with confidence. DFT often gives a metal weak moments that the real one lacks, so this one's may not be real."]}, "run_times": {"this_property": ["The learned potential PET-OMat, first guess at the structure, which DFT may not use (9 atoms): 9 s on 4 vCPUs (AMD EPYC).", "The learned potential PET-OMat, screening and relaxations of candidate slabs, 3 runs (at most 96 atoms): from 47 s (1 face) to 2.1 min (15 faces) on 16 vCPUs, summing to 3.8 min.", "r²SCAN relaxation in a fixed cell, 6 runs (spin-polarised, cell with vacuum): from 2.5 min (18 atoms, 36 k-points, 5 steps) to 6.2 min (36 atoms, 18 k-points, 5 steps) on 16 vCPUs (Intel Xeon), summing to 25 min.", "r²SCAN single point, 11 runs (spin-polarised): from 50 s (9 atoms, 858 k-points) to 24 min (36 atoms, 39 k-points, cell with vacuum) on 16 vCPUs, summing to 61 min.", "Together these used 24 vCPU-hours.", "These runs were for 6 cuts of its faces together."]}}